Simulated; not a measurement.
{"formula": "TlInO3", "space_group": "R-3", "property": "band gap", "method": {"name": "HSE06, without phonons or spin–orbit coupling, but for the values that name the coupling", "program": "dft", "known_error": "In our tests on 31 oxides and halides of Zn, Cd, Ga, In, Ge, Sn or Sb, HSE06's gap was nearly always narrower than the measured one, by 0.55 eV on average."}, "notes": ["The change that spin–orbit coupling makes to the gap is from HSE06 made self-consistent with it."], "structure": {"cell": {"a": 5.637, "c": 14.768}, "sites": [["Tl", "6c", 0, 0, 0.1352], ["In", "6c", 0, 0, 0.3538], ["O", "18f", 0.0132, 0.3013, 0.2523]], "relaxed_in": "r²SCAN", "starting_structure": "a calculated one from the Open Quantum Materials Database"}, "values": {"band_gap_eV": 1.23, "gap_type": "direct", "valence_top_at": "Γ", "conduction_bottom_at": "Γ", "least_direct_gap_eV": 1.23, "band_gap_with_spin_orbit_eV": 1.21, "least_direct_gap_with_spin_orbit_eV": 1.21}, "ground_state": {"method": "r²SCAN", "program": "dft", "energy_above_hull_meV_per_atom": 25, "band_gap_eV": 0.4, "band_gap_with_spin_orbit_eV": 0.37, "magnetic_order": "none"}, "notes_on_the_results": {"notes": ["The coupling changes the ground state's gap by at most a third, and on average narrows its direct gaps by under a third of the least one, so the bands are taken not to be inverted by it."]}, "run_times": {"this_property": ["HSE06 single point with band energies (10 atoms, 5×5×5 k-mesh, bands at 3 k-points): 35 s on 16 vCPUs (Intel Xeon).", "HSE06+SOC single point (10 atoms, 5×5×5 k-mesh): 2.2 min on 16 vCPUs (Intel Xeon).", "Together these used 45 vCPU-minutes."]}}